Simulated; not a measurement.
{"formula": "YPdAuSn", "space_group": "F-43m", "property": "relaxed structure and formation energy", "method": {"name": "r²SCAN", "program": "dft", "known_error": "On alloys and other crystals with few anions or none in our tests, it missed measured formation enthalpies by 0.05 eV per atom and volumes by 1.5% on average. Its competing phases and elements may have used any of our builds. Put on one zero, their energies agreed within 0.13 meV per atom in nine of ten, but about one magnetic run in fifty ended in another state."}, "notes": ["A learned potential took the relaxation's first steps, and DFT finished it. No distortion of lower symmetry was looked for, except any that an order of spins or orbitals brings, so the crystal may be unstable against one.", "The values with spin–orbit coupling rest on a further run, with no atom moved. All the others leave it out.", "The hull is built from a list of measured and predicted phases of these elements, in the same method. Most of those were relaxed by a learned potential and then loosely by DFT, which in a few left the potential's cell as it was.", "In our tests the cohesive energies of 22 transition metals missed by 0.4 eV per atom on average, and a compound carries its elements' errors in proportion.", "The states at the Fermi level are averaged over about 0.1 eV.", "The formation energy is relative to hcp Y (ferromagnetic in r²SCAN, unlike the real metal; the moments lower that metal by about 40 meV per Y atom), fcc Pd (ferromagnetic in r²SCAN, unlike the real metal; the moments lower that metal by about 10 meV per Pd atom), fcc Au and grey Sn.", "Our list of phases has no other structure of this formula, so none was compared.", "r²SCAN puts grey tin, the reference for Sn, about 0.1 eV per atom too far below white tin, the metal (against the real difference in Mehl et al., arXiv:2010.07168). So a metal's formation energy can be about 0.1 eV too high for each Sn atom, as our fit to measured intermetallics also finds, with a wide scatter. That changes its energy above the hull only where elemental Sn is a competing phase."], "structure": {"cell": {"a": 6.867}, "sites": [["Y", "4a", 0, 0, 0], ["Pd", "4c", 0.25, 0.25, 0.25], ["Au", "4d", 0.75, 0.75, 0.75], ["Sn", "4b", 0.5, 0.5, 0.5]], "relaxed_in": "r²SCAN", "before_relaxation": {"source": "a calculated one from the Alexandria database", "space_group": "F-43m", "cell": {"a": 6.914}, "sites": [["Y", "4a", 0, 0, 0], ["Pd", "4c", 0.25, 0.25, 0.25], ["Au", "4d", 0.75, 0.75, 0.75], ["Sn", "4b", 0.5, 0.5, 0.5]]}}, "values": {"formation_energy_eV_per_atom": -0.778, "energy_above_hull_meV_per_atom": 83, "cohesive_energy_eV_per_atom": 4.5, "band_gap_eV": 0.0, "states_at_fermi_level_per_eV_per_atom": 0.34, "unenhanced_sommerfeld_coefficient_mJ_per_K2_per_mol_of_atoms": 0.8, "density_g_per_cm3": 10.48, "volume_Å3_per_atom": 20.24, "magnetic_order": "none", "formation_energy_with_spin_orbit_eV_per_atom": -0.778, "band_gap_with_spin_orbit_eV": 0.0, "states_at_fermi_level_with_spin_orbit_per_eV_per_atom": 0.35, "dimensions_of_bonding": 3, "is_polar": false, "nearest_neighbours_Å": {"Au–Sn": 2.97, "Pd–Sn": 2.97, "Y–Pd": 2.97}, "neighbours": {"Y": "4 Pd at 2.97 Å, 4 Au at 2.97 Å and 6 Sn at 3.43 Å", "Pd": "4 Sn at 2.97 Å, 4 Y at 2.97 Å and 6 Au at 3.43 Å", "Au": "4 Sn at 2.97 Å, 4 Y at 2.97 Å and 6 Pd at 3.43 Å", "Sn": "4 Pd at 2.97 Å, 4 Au at 2.97 Å and 6 Y at 3.43 Å"}, "lowest_mixture_of_other_formulas": [{"formula": "YAuSn", "space_group": "F-43m", "share_of_atoms": 0.545, "formation_energy_eV_per_atom": -0.963, "structure_is_by_analogy": true}, {"formula": "Pd2Sn", "space_group": "Pnma", "share_of_atoms": 0.204, "formation_energy_eV_per_atom": -0.528, "structure_is_from": "the Materials Project"}, {"formula": "Y2Pd5Au", "space_group": "Pbam", "share_of_atoms": 0.182, "formation_energy_eV_per_atom": -0.907, "structure_is_from": "Alexandria"}, {"formula": "YAu2", "space_group": "I4/mmm", "share_of_atoms": 0.068, "formation_energy_eV_per_atom": -0.919, "structure_is_from": "the Materials Project"}], "energy_above_that_mixture_meV_per_atom": 83}, "notes_on_the_results": {"notes": ["The YAuSn in the mixture lies 51 meV per atom below a measured form, which is in space group P6_3mc (COD 1510305).", "No lower state came from starting with parallel or opposed spins."]}, "run_times": {"relaxation_and_ground_state": ["The learned potential PET-MAD, first guess at the structure, which DFT may not use (4 atoms): 11 s on 4 vCPUs (Intel Xeon).", "r²SCAN single point, 8 runs: from 4 s (4 atoms, 432 k-points, light settings) to 20 s (8 atoms, 256 k-points, spin-polarised, light settings) on 4 vCPUs (AMD EPYC), summing to 71 s.", "r²SCAN relaxation, 2 runs (4 atoms, 4 steps): 7 s (8×8×8 k-mesh) and 14 s (14×14×14 k-mesh) on 4 vCPUs (AMD EPYC).", "r²SCAN single point with band energies (4 atoms, 8×8×8 k-mesh, bands at 108 k-points): 10 s on 4 vCPUs (AMD EPYC).", "r²SCAN single point with density of states (4 atoms, 12×12×12 k-mesh): 12 s on 4 vCPUs (AMD EPYC).", "r²SCAN+SOC single point with density of states (4 atoms, 12×12×12 k-mesh): 13 s on 16 vCPUs (AMD EPYC).", "Together these used 12 vCPU-minutes."]}}